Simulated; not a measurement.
{"material": "amorphous Si₇₃Al₂₀B₇ oxynitride with 65% N", "family": "silicate glasses and oxynitrides", "design": {"base": "Si", "second": "B", "second_percent": 7, "third": "Al", "third_percent": 20, "fourth": null, "fourth_percent": 0, "nitrogen": 65}, "nominal_atomic_percent": {"Al": 8.31, "B": 2.91, "N": 38.0, "O": 20.46, "Si": 30.32}, "method": "One cell of this glass, which learned potentials quenched from the melt and DFT then relaxed. One cell's values scatter about the glass's. Springs kept the hot anions from pairing. So fast a quench leaves more disorder than a real glass has, and the composition may really crystallise or unmix. VASP then calculated the cells in r²SCAN+rVV10 at one k-point, without spin. A cell counts as relaxed if no force is over 0.15 eV/Å. A learned potential proposes how the ions follow a strain or a field, and directions in which it slides are pinned. That can leave one cell's modulus a fifth too high. The moduli are Voigt's averages, an upper bound. Neighbours are counted within 1.32 times the cation's usual distance to its three nearest anions, and their means are over the cations. The mean bond length averages each kind of bond's median. The formation energy is from the elements' crystals and molecules, whose runs had their own cutoff and k-meshes, with no correction. The electrons' responses are plain r²SCAN's. The spectrum is of independent electrons on a finer mesh, with the empty bands raised by HSE06's shift. Tauc's line is fitted where α is 30,000 to 200,000 per cm, and no gap is given where it ends well below the cells' lowest transitions. The index is at 633 nm, from ε∞ in a finite field, with that spectrum's dispersion.", "check_against_measurements": {"summary": "Against measurements on dense films and bulk glasses of oxides and oxynitrides, this method's mean error, and its root-mean-square error in a change, were: density 1% low and 5% (45 cases); Young's modulus 18% low and 21% (29 cases); index 1% high and 3% (34 cases); dielectric constant κ 3% low and 37% (76 cases); Tauc gap 13% low and 23% (31 cases, and 1 with no value). Over amorphous materials of all sorts, they were 1% high and 2% for 50 bond lengths, and 1% high and 13% for 53 coordination numbers. No formation energy or thermal conductivity was compared.", "properties": {"density": {"bar": "met", "least_change_taken_as_resolved": "12%"}, "Young's modulus": {"bar": "missed, with an error in a change of 21% (23% among films), against a bar of 11% and 64% for predicting no change", "least_change_taken_as_resolved": "26%"}, "refractive index": {"bar": "missed, with an error in a change of 4.1% among films, against a bar of 3.5% and 19% for predicting no change", "least_change_taken_as_resolved": "7%"}, "dielectric constant κ": {"bar": "missed, with an error in a change of 37% (45% among films), against a bar of 15% and 90% for predicting no change", "least_change_taken_as_resolved": "57%"}, "Tauc gap": {"bar": "missed, with an error in a change of 23%, against a bar of 9% and 39% for predicting no change", "least_change_taken_as_resolved": "26%"}, "mean bond length": {"bar": "missed, with an error in a change of 2.7% among films, against a bar of 2% and 22% for predicting no change", "least_change_taken_as_resolved": "4%"}, "mean coordination number": {"bar": "missed, with an error in a change of 13% (15% among films), against a bar of 10% and 69% for predicting no change", "least_change_taken_as_resolved": "17%"}}}, "atoms_in_the_cell": {"Al": 8, "B": 3, "N": 39, "O": 20, "Si": 31}, "density_g_per_cm3": 2.971, "youngs_modulus_gpa": 191.621, "mean_coordination": 4.024, "mean_bond_length_angstrom": 1.73, "formation_energy_ev_per_atom": -1.67, "static_dielectric_constant": 8.173, "refractive_index": 1.9, "tauc_gap_ev": 4.689, "bulk_modulus_gpa": 136.607, "shear_modulus_gpa": 75.667, "electronic_dielectric_constant": 3.524, "hse06_gap_between_levels_at_gamma_ev": 4.234, "failures": [], "structure_from_the_learned_potential": {"cubic_cell_side_angstrom": 10.374, "positions_angstrom": {"Al": [[8.001, 9.63, 5.192], [3.638, 9.898, 4.108], [10.092, 7.879, 1.028], [4.375, 2.771, 8.468], [1.663, 2.837, 10.228], [6.787, 6.728, 2.035], [5.266, 6.822, 5.008], [7.112, 4.021, 6.096]], "B": [[0.671, 0.169, 0.844], [4.919, 8.946, 6.283], [4.903, 4.748, 2.515]], "N": [[4.36, 1.223, 4.109], [5.127, 6.229, 2.953], [4.822, 5.945, 9.096], [0.379, 6.263, 1.5], [5.947, 3.326, 9.348], [8.214, 5.968, 3.161], [3.633, 9.709, 10.141], [6.212, 8.688, 1.349], [5.169, 1.022, 8.339], [2.272, 7.479, 8.923], [3.685, 8.819, 2.592], [0.274, 4.541, 3.849], [8.778, 2.905, 2.458], [8.49, 7.912, 0.196], [4.577, 0.842, 1.459], [7.503, 6.725, 8.281], [6.975, 5.717, 0.471], [8.489, 2.628, 9.886], [3.234, 7.128, 0.756], [2.141, 10.273, 5.025], [8.222, 9.217, 7.089], [4.882, 3.529, 3.262], [7.96, 3.543, 4.611], [5.51, 2.776, 6.121], [9.866, 9.712, 4.683], [3.818, 9.326, 7.232], [2.69, 3.562, 4.967], [1.499, 5.563, 6.969], [3.219, 3.84, 7.555], [1.288, 8.311, 6.427], [9.208, 7.116, 5.76], [3.299, 2.365, 9.839], [9.494, 5.236, 9.607], [0.378, 3.452, 0.886], [0.369, 2.017, 5.758], [1.958, 4.924, 9.785], [0.956, 9.138, 0.656], [7.527, 0.171, 9.673], [0.533, 3.096, 8.408]], "O": [[8.271, 4.001, 7.46], [9.839, 0.77, 1.041], [1.739, 1.056, 0.765], [7.765, 0.906, 4.703], [9.815, 0.752, 8.158], [6.686, 1.621, 2.566], [7.155, 8.12, 4.423], [5.782, 8.65, 9.035], [4.715, 4.59, 1.128], [10.06, 7.4, 8.246], [5.915, 10.091, 6.104], [2.56, 6.096, 3.151], [6.782, 5.785, 5.5], [0.966, 1.768, 3.458], [7.437, 1.48, 7.563], [4.475, 8.544, 4.99], [0.538, 7.419, 3.793], [5.568, 7.667, 6.749], [4.043, 5.799, 5.668], [1.823, 0.598, 7.624]], "Si": [[3.645, 7.085, 2.412], [4.728, 9.49, 1.46], [8.703, 7.615, 7.343], [5.925, 1.217, 6.765], [0.933, 5.989, 3.123], [5.117, 1.852, 2.733], [3.186, 6.201, 9.701], [0.411, 5.046, 0.352], [4.566, 9.832, 8.644], [1.089, 3.083, 4.494], [7.951, 6.694, 4.68], [9.411, 2.409, 0.995], [7.191, 9.054, 0.033], [0.566, 1.643, 7.394], [0.644, 0.628, 4.659], [8.907, 4.345, 3.437], [8.178, 6.327, 9.829], [6.977, 1.938, 9.333], [4.267, 2.801, 4.775], [2.386, 8.441, 10.354], [0.117, 8.196, 5.154], [5.714, 4.797, 10.203], [1.734, 4.343, 8.154], [1.195, 7.138, 7.628], [3.351, 1.001, 0.333], [8.349, 0.127, 8.122], [2.932, 4.811, 6.165], [9.174, 3.749, 8.759], [2.268, 9.721, 6.608], [5.838, 7.112, 8.266], [7.795, 2.136, 3.668]]}}, "structure_relaxed_by_dft": {"cubic_cell_side_angstrom": 10.352, "positions_angstrom": {"Al": [[7.936, 9.62, 5.195], [3.622, 9.878, 4.087], [10.073, 7.86, 1.076], [4.375, 2.763, 8.437], [1.666, 2.833, 10.209], [6.77, 6.735, 2.027], [5.257, 6.809, 4.99], [7.089, 4.021, 6.092]], "B": [[0.669, 0.165, 0.859], [4.907, 8.921, 6.258], [4.891, 4.742, 2.507]], "N": [[4.354, 1.217, 4.091], [5.117, 6.221, 2.952], [4.813, 5.924, 9.067], [0.385, 6.236, 1.498], [5.941, 3.316, 9.334], [8.198, 5.972, 3.143], [3.628, 9.686, 10.121], [6.199, 8.659, 1.354], [5.169, 1.015, 8.31], [2.262, 7.459, 8.907], [3.662, 8.807, 2.574], [0.269, 4.543, 3.851], [8.75, 2.912, 2.455], [8.488, 7.896, 0.207], [4.594, 0.846, 1.433], [7.49, 6.712, 8.269], [6.959, 5.702, 0.476], [8.482, 2.619, 9.868], [3.24, 7.112, 0.755], [2.126, 10.263, 5.002], [8.201, 9.191, 7.08], [4.884, 3.517, 3.241], [7.948, 3.551, 4.612], [5.501, 2.775, 6.106], [9.818, 9.703, 4.673], [3.809, 9.312, 7.197], [2.68, 3.549, 4.94], [1.502, 5.551, 6.953], [3.212, 3.813, 7.523], [1.286, 8.288, 6.395], [9.193, 7.094, 5.745], [3.295, 2.356, 9.804], [9.478, 5.226, 9.587], [0.385, 3.437, 0.891], [0.361, 2.019, 5.752], [1.962, 4.899, 9.764], [0.957, 9.117, 0.676], [7.504, 0.171, 9.662], [0.531, 3.087, 8.397]], "O": [[8.243, 3.997, 7.452], [9.812, 0.761, 1.066], [1.737, 1.055, 0.765], [7.741, 0.932, 4.737], [9.802, 0.733, 8.152], [6.692, 1.583, 2.577], [7.128, 8.107, 4.419], [5.748, 8.625, 9.011], [4.685, 4.594, 1.12], [10.042, 7.388, 8.228], [5.921, 10.065, 6.075], [2.557, 6.09, 3.163], [6.767, 5.774, 5.489], [0.939, 1.768, 3.448], [7.434, 1.473, 7.549], [4.459, 8.52, 4.962], [0.516, 7.428, 3.749], [5.553, 7.643, 6.726], [4.052, 5.765, 5.649], [1.819, 0.59, 7.602]], "Si": [[3.638, 7.072, 2.411], [4.716, 9.47, 1.448], [8.685, 7.59, 7.329], [5.929, 1.218, 6.74], [0.929, 5.978, 3.116], [5.123, 1.839, 2.718], [3.185, 6.181, 9.681], [0.415, 5.027, 0.348], [4.554, 9.809, 8.615], [1.074, 3.082, 4.485], [7.936, 6.682, 4.67], [9.393, 2.403, 1.002], [7.21, 9.047, 0.072], [0.562, 1.641, 7.385], [0.624, 0.63, 4.65], [8.883, 4.353, 3.43], [8.163, 6.313, 9.816], [6.969, 1.934, 9.322], [4.262, 2.793, 4.755], [2.378, 8.419, 10.339], [0.107, 8.19, 5.129], [5.699, 4.785, 10.179], [1.737, 4.327, 8.133], [1.193, 7.126, 7.604], [3.347, 1.0, 0.328], [8.335, 0.116, 8.116], [2.924, 4.793, 6.143], [9.158, 3.746, 8.744], [2.259, 9.699, 6.579], [5.826, 7.094, 8.247], [7.787, 2.145, 3.677]]}}, "run_times": ["melt and quench on the learned potential PET-MAD-S 1.6 (with VASP's single points, to correct its pressure), 6 runs (99 to 101 atoms): 6,069 to 8,534 s each on 4 vCPUs (AMD EPYC, Intel Xeon).", "r²SCAN+rVV10 relaxation in VASP, 6 runs (99 to 101 atoms): 168 to 601 s each on 16 vCPUs (AMD EPYC, Intel Xeon).", "r²SCAN response to a field in VASP, 4 runs (99 to 101 atoms): 397 to 1,093 s each on 16 vCPUs (AMD EPYC, Intel Xeon).", "r²SCAN+rVV10 force constants in VASP, 4 runs (99 to 101 atoms): 351 to 1,055 s each on 16 vCPUs (AMD EPYC, Intel Xeon).", "r²SCAN+rVV10 elastic constants in VASP, 6 runs (99 to 101 atoms): 677 to 3,846 s each on 16 vCPUs (AMD EPYC, Intel Xeon).", "HSE06 levels in VASP, 4 runs (99 to 101 atoms): 71 to 164 s each on 16 vCPUs (AMD EPYC, Intel Xeon).", "r²SCAN optical spectrum in VASP, 4 runs (99 to 101 atoms): 468 to 707 s each on 16 vCPUs (AMD EPYC)."]}